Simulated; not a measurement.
{"formula": "ZnAs", "space_group": "Pbca", "property": "electronic permittivity and Born charges", "method": {"name": "HSE06 perturbation theory, with the ions held, on the structure from r²SCAN", "program": "dft", "known_error": "In our tests of HSE06 on 19 crystals without moments, the electronic permittivity was typically 2% from the measured one, and at worst 35% too low."}, "notes": ["Those differ slightly, which adds to the error of any difference between the runs, and can by itself fail a check.", "The structure's stability wasn't tested in HSE06."], "caution": "Some of these results are doubtful; see the notes after them.", "structure": {"cell": {"a": 5.676, "b": 7.24, "c": 7.563}, "sites": [["Zn", "8c", 0.0361, 0.1149, 0.1333], ["As", "8c", 0.1367, 0.5738, 0.8991]], "relaxed_in": "r²SCAN", "starting_structure": "a measured one from the Crystallography Open Database"}, "values": {"electronic_permittivity": null, "refractive_index": null, "principal_refractive_indices": null, "birefringence": null, "reflectance_below_the_gap": null, "electronic_polarisability_Å3_per_formula_unit": null, "electronic_permittivity_tensor": null, "born_charges_e": null}, "ground_state": {"method": "r²SCAN", "program": "dft", "energy_above_hull_meV_per_atom": 23, "magnetic_order": "none"}, "notes_on_the_results": {"notes": ["The numbers that follow are only as calculated, and are too unsure to count as results. The response to a field didn't converge with the k-points of our usual mesh, and no finer one was run.", "Electronic permittivity ε∞, with the ions held: 15.76 along a, 12.80 along b and 13.41 along c, with a mean of 13.99. Well below the gap and above the vibrations, the mean gives a refractive index of 3.740, and the birefringence is 0.392.", "Born charges in e, as means over directions: Zn +2.10 (principal values +1.67, +2.28 and +2.35), As −2.10 (principal values −2.74, −2.48 and −1.09).", "Where the gap without exact exchange is narrow or closed, as it is here, HSE06's electronic permittivity can be far off.", "The remaining notes are on the crystal's structure and ground state.", "At its size, the gap in r²SCAN is typically 20 to 40% too narrow, by our tests, and can be under half the real one."]}, "run_times": {"this_property": ["HSE06 single point (16 atoms, 36 k-points): 45 s on 16 vCPUs (AMD EPYC).", "HSE06 DFPT permittivity and Born charges with their ground state (16 atoms, 36 k-points): 25 min on 32 vCPUs (AMD EPYC).", "r²SCAN DFPT permittivity and Born charges with their ground state (16 atoms, 36 k-points): 2.3 min on 16 vCPUs (AMD EPYC).", "r²SCAN DFPT permittivity and Born charges with their ground state (16 atoms, 72 k-points, 336-point k-mesh for the density and further k-points of its own for the field's response): 2.2 min on 16 vCPUs (Intel Xeon).", "Together these used 15 vCPU-hours."]}}